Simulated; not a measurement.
{"formula": "FeAs2", "space_group": "Pnnm", "property": "electric field gradients and quadrupole couplings", "method": {"name": "r²SCAN", "program": "dft", "known_error": "In our tests on 74 crystals, 83 quadrupole couplings of various elements lay typically 10% from the measured ones, and within 25% four times in five, though small ones can be far off."}, "notes": ["The gradients are for atoms at rest. Vzz is the tensor's principal value of largest size. A coupling is the size of eQVzz/h, for the isotope's tabulated quadrupole moment Q (Stone, IAEA, INDC(NDS)-0833, 2021)."], "caution": "Some of these results are doubtful; see the notes after them.", "values": {"sites": {"Fe": {"Vzz_1e21_V_per_m2": 10.2, "asymmetry": 0.86}, "As": {"Vzz_1e21_V_per_m2": -18.9, "asymmetry": 0.53, "Vzz_axis": "at 15° to its shortest bond (to Fe)", "isotope": "75As", "quadrupole_coupling_size_MHz": 142, "highest_NQR_line_MHz": 74.4}}}, "structure": {"cell": {"a": 5.25, "b": 5.966, "c": 2.873}, "sites": [["Fe", "2a", 0, 0, 0], ["As", "4g", 0.1787, 0.363, 0]], "relaxed_in": "r²SCAN", "starting_structure": "a measured one from the Crystallography Open Database"}, "measured": ["The measured highest quadrupole resonance of its As atoms is 71.05 MHz, for ⁷⁵As, at room temperature, by spin-echo nuclear quadrupole resonance, on a coarse powder (Lehmann-Horn et al., Geophysical Research Letters, 2014)."], "ground_state": {"method": "r²SCAN", "program": "dft", "energy_above_hull_meV_per_atom": 0, "magnetic_order": "none"}, "notes_on_the_results": {"notes": ["By Löwdin's projections, As's p orbital along the axis of Vzz holds 1.32 electrons, and the two across it 1.05 each on average. These counts move charge from anions to cations, so they compare only between sites with like neighbours, and to about 0.03 electron. They can explain a change of tens of percent in a gradient, but no smaller one.", "Where the asymmetry is near 1, Vzz's sign and axis say little.", "The remaining notes are on the crystal's structure and ground state.", "At its size, the gap in r²SCAN is typically 20 to 40% too narrow, by our tests, and can be under half the real one."]}, "run_times": {"this_property": ["r²SCAN single point with electric field gradients (6 atoms, 440 k-points): 13 s on 4 vCPUs (Intel Xeon).", "r²SCAN single point (6 atoms, 440 k-points): 16 s on 4 vCPUs (Intel Xeon).", "Together these used 1.9 vCPU-minutes."]}}